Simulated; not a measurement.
{"formula": "CoGe(BO3)2", "space_group": "R-3", "property": "dielectric response", "method": {"name": "r²SCAN+U (U = 2.3 eV on Co) finite displacements for the vibrations and the Born charges, by forces and Berry phases, and HSE06 perturbation theory for the electronic permittivity, at 0 K, in its magnetic order", "program": "dft", "known_error": "In our tests of this method on magnetic insulators in which HSE06 gave a value, most of them with a U, the electronic permittivity was typically 5% from the measured one (12 crystals, whose mean errors reached 10%), and the static one typically 7% (15, many measured at room temperature, whose mean errors reached 21%)."}, "notes": ["Perturbation theory here doesn't take r²SCAN with spin, so the electronic permittivity is HSE06's, on the same structure.", "The indices and the reflectance, at normal incidence, hold well below the gap and above the vibrations, and the polarisability is by Clausius and Mossotti's relation. A single permittivity is a mean over directions, and the single index and the reflectance follow from the mean electronic permittivity. The principal indices are listed lowest first, and the birefringence is their spread.", "Tensors have x along a and y in the plane of a and b, and a Born tensor is that of the atom at its site's listed position, with a row for each direction of the field.", "The listed frequencies are harmonic, at Γ and transverse, with each degenerate set given once. Stability away from Γ wasn't calculated.", "The remaining notes are on the crystal's structure and ground state.", "In our tests on oxides, the gap in r²SCAN with a U missed measured ones by 0.5 eV on average, and was about as often too wide as too narrow.", "r²SCAN+U can choose the wrong magnetic order, or give one to a crystal that really has none."], "caution": "The crystal's structure or ground state is in some doubt; see the notes after the results.", "values": {"static_permittivity": 8.6, "electronic_permittivity": 3.43, "ionic_permittivity": 5.17, "refractive_index": 1.85, "principal_refractive_indices": [1.784, 1.884, 1.884], "birefringence": 0.1, "reflectance_below_the_gap": 0.089, "electronic_polarisability_Å3_per_formula_unit": 9.34, "static_permittivity_tensor": [[8.44, 0, 0], [0, 8.44, 0], [0, 0, 8.9]], "electronic_permittivity_tensor": [[3.55, 0, 0], [0, 3.55, 0], [0, 0, 3.18]], "born_charges_e": [{"site": "Co", "mean": 2.38, "tensor": [[2.25, 0.03, 0], [-0.03, 2.25, 0], [0, 0, 2.65]]}, {"site": "Ge", "mean": 4.2, "tensor": [[4.34, -0.19, 0], [0.19, 4.34, 0], [0, 0, 3.92]]}, {"site": "B", "mean": 2.3, "tensor": [[2.93, 0.16, 0], [-0.16, 2.93, 0], [0, 0, 1.04]]}, {"site": "O", "mean": -1.86, "tensor": [[-1.73, 0.29, 0.3], [0.35, -2.42, 0.25], [0.23, 0.24, -1.44]]}], "infrared_active_frequencies_cm-1": [212, 223, 296, 344, 402, 448, 700, 704, 968, 1248], "permittivity_that_each_adds": [1.27, 0.29, 0.71, 0.26, 1.51, 0.08, 0.11, 0.29, 0.0, 0.64], "other_optical_frequencies_cm-1": [285, 394, 418, 499, 668, 741, 955, 1244], "highest_polar_longitudinal_frequency_cm-1": 1421}, "structure": {"cell": {"a": 4.59, "c": 14.389}, "sites": [["Co", "3a", 0, 0, 0], ["Ge", "3b", 0, 0, 0.5], ["B", "6c", 0, 0, 0.2421], ["O", "18f", 0.0243, 0.3111, 0.2439]], "relaxed_in": "r²SCAN+U (U = 2.3 eV on Co)", "starting_structure": "a calculated one from the Alexandria database"}, "ground_state": {"method": "r²SCAN+U", "program": "dft", "energy_above_hull_meV_per_atom": 12, "magnetic_order": "ferromagnetic", "kind_of_order_is_decided_in_this_method": false}, "notes_on_the_results": {"notes": ["Of the 5.17 that the ions add to the mean permittivity, 1.51 comes from the vibration at 402 cm⁻¹ (kinetic energy 56% O and 33% Ge), 1.27 from that at 212 cm⁻¹ (67% Co and 29% O) and 0.71 from that at 296 cm⁻¹ (78% O and 17% Ge). The polar vibrations' mean frequency, weighted by what each adds and taken over inverse squares, is 305 cm⁻¹.", "The lowest optical vibration's kinetic energy is 67% Co and 29% O, and the highest one's 73% B and 27% O.", "The structure's symmetry forbids piezoelectricity.", "For comparison, the crystal was relaxed again and calculated wholly in PBEsol, with a U of 3.32 eV on Co. Its volume there is 0.3% smaller. Its gap on the k-mesh is then 3.19 eV. That gives a mean electronic permittivity of 3.93 and a static one of 9.35, with the lowest vibration at 208 cm⁻¹. That relaxation, and any run in PBEsol with phonons or Berry phases, count in this record's times, but not in its values.", "The remaining notes are on the crystal's structure and ground state.", "The magnetic order is undecided, since the lowest states are too close to rank with confidence."]}, "run_times": {"this_property": ["r²SCAN+U finite-difference Γ-point phonons with their ground state (10 atoms, 100 k-points, spin-polarised): 57 s on 16 vCPUs (AMD EPYC).", "r²SCAN+U single point with Berry-phase polarisation, 11 runs (10 atoms, 5×5×5 k-mesh, spin-polarised): 7 to 26 s each on 4 vCPUs (AMD EPYC), summing to 4.0 min.", "HSE06 single point (10 atoms, 25 k-points, spin-polarised): 25 s on 16 vCPUs (AMD EPYC).", "HSE06 DFPT permittivity and Born charges with their ground state (10 atoms, 25 k-points, further k-points of its own for the field's response, spin-polarised): 46 s on 16 vCPUs (AMD EPYC).", "PBEsol+U single point, 5 runs (10 atoms, spin-polarised): from 7 s (100 k-points) to 15 s (448 k-points) on 4 vCPUs (AMD EPYC), summing to 45 s.", "PBEsol+U search for the lowest filling of the orbitals, 2 runs (10 atoms, 25 k-points, spin-polarised, light settings): 3 to 10 s each on 4 vCPUs (AMD EPYC).", "PBEsol+U relaxation (10 atoms, 100 k-points, spin-polarised, 6 steps): 15 s on 4 vCPUs (AMD EPYC).", "PBEsol+U single point with band energies (10 atoms, 448 k-points, bands at 139 k-points, spin-polarised): 11 s on 16 vCPUs (AMD EPYC).", "PBEsol+U single point with band energies (10 atoms, 448 k-points, bands at 68 k-points, spin-polarised): 20 s on 4 vCPUs (AMD EPYC).", "PBEsol+U DFPT Γ-point phonons, permittivity and Born charges with their ground state (10 atoms, 100 k-points, further k-points of its own for the field's response, spin-polarised): 23 s on 16 vCPUs (AMD EPYC).", "Together these used 65 vCPU-minutes."]}}